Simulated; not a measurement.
{"formula": "TiV6Al", "space_group": "Amm2", "property": "orbital make-up of the electronic states", "method": {"name": "r²SCAN, with Löwdin's projections of the states", "program": "our DFT code", "known_error": "In our tests on 61 crystals, our DFT code and VASP agreed within 0.05 eV on a centre and 1 point on a share nine times in ten, but another choice of orbitals often changes a share by 10 to 60% of itself, and typically moves a centre by 0.1 eV, or by 0.3 for an early metal's d and 0.7 for a metal's p."}, "notes": ["Our DFT code projects the states on free atoms' orbitals, made orthogonal by Löwdin's method, and our own script averages over energy, so counts and shares are approximate.", "A shell's centre is the mean energy of the middle 80% of its filled states, over all its element's atoms, and its marks are the means around their 10% and 90% points. Its count includes its share of the bonds, so a formally empty shell has one too.", "Energies are from the Fermi level, and states are counted down to −17 eV. A shell may have gaps between its marks, so its centre is a mean and needn't be a level. Weight in a distant band can pull a mark far out, and the centre too.", "Densities of states are of both spins, and are converged to about 5%, except beside narrow peaks and in dips. Those at the Fermi level are averaged over about 0.1 eV, so beside a steep edge they take in its tail.", "The rest of the states lies in shells that aren't named, such as most elements' outer s, or in no orbital, as between the atoms. Most metals' empty p shells aren't projected on, so their neighbours' counts and shares take in part of that weight.", "The remaining notes are on the crystal's structure and ground state.", "r²SCAN can give a metal moments that are too large, or that the real one lacks, and can choose the wrong order.", "r²SCAN's large moments on V made several metals' volumes over 5% too large in our tests."], "caution": "The crystal's structure or ground state is in some doubt; see the notes after the results.", "values": {"filled_shells": {"Ti 3d": {"electrons_per_atom": 3.0, "centre_eV": -1.68, "lower_mark_eV": -3.3, "upper_mark_eV": -0.5}, "V 3d": {"electrons_per_atom": 3.9, "centre_eV": -1.74, "lower_mark_eV": -3.1, "upper_mark_eV": -0.7}, "Al 3p": {"electrons_per_atom": 2.8, "centre_eV": -2.79, "lower_mark_eV": -4.8, "upper_mark_eV": -0.8}}, "states_at_the_fermi_level_per_eV_per_atom": 0.73, "mean_states_per_eV_per_atom_in_ranges_from_the_fermi_level": {"−1.5 to 0 eV": 1.14, "−0.3 to 0 eV": 0.52, "0 to 0.3 eV": 1.06, "0 to 1.5 eV": 1.03}, "shares_at_the_fermi_level_percent": {"V 3d": 75, "Ti 3d": 16, "Al 3p": 1, "the rest": 8}, "states_at_the_fermi_level_per_eV_per_atom_of_its_element": {"Ti 3d": 0.95, "V 3d": 0.74, "Al 3p": 0.068}}, "structure": {"cell": {"a": 4.304, "b": 6.204, "c": 8.722}, "sites": [["Ti", "2a", 0, 0, 0], ["V", "2a", 0, 0, 0.4789], ["V", "2b", 0.5, 0, 0.7434], ["V", "4d", 0, 0.227, 0.7402], ["V", "4e", 0.5, 0.2392, 0.4916], ["Al", "2b", 0.5, 0, 0.2384]], "relaxed_in": "r²SCAN", "starting_structure": "a calculated one from the Alexandria database"}, "ground_state": {"method": "r²SCAN", "program": "our DFT code", "energy_above_hull_meV_per_atom": 11, "magnetic_order": "ferrimagnetic"}, "notes_on_the_results": {"notes": ["Within 1.5 eV of the Fermi level the density of states, per eV and atom and averaged over about 0.1 eV, is highest (1.81) at −1.35 eV. It stays above half of that from −2.93 to −0.63 eV, which reaches beyond those 1.5 eV. Within 1.5 eV of the Fermi level it is lowest (0.40) at −0.30 eV.", "The remaining notes are on the crystal's structure and ground state.", "In its magnetic order, a distortion shifts atoms by up to 0.02 Å, which is averaged out in the structure that is given."]}, "run_times": {"this_property": ["Our DFT code, r²SCAN single point with density of states (16 atoms, 192 k-points, 1,320-point k-mesh for the density of states, spin-polarised): 4.0 min on 16 vCPUs (AMD EPYC)."]}}